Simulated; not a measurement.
{"formula": "CaCu(SeO3)2", "space_group": "C2/c", "property": "magnetic ground state among collinear orders", "method": {"name": "r²SCAN+U (U = 3 eV on Cu)", "program": "dft", "known_error": "It can choose the wrong order, or give one to a crystal that really has none, and on three antiferromagnets of divalent Cu in our tests, r²SCAN with a U made the strongest coupling 1.3 to 1.9 times the measured one. Its competing phases and elements may have used one too. Put on one zero, their energies agreed within 0.13 meV per atom in nine of ten, but about one magnetic run in fifty ended in another state."}, "notes": ["The moments are spins alone, and a site's is that within a sphere whose radius is about 0.4 of its atom's shortest bond.", "A label such as O1 counts that element's sites, in the structure's order.", "In our tests on ten oxides and oxychlorides of divalent Cu, the gap in r²SCAN with a U missed measured ones by 0.4 eV on average, and was from 1.0 too narrow to 0.4 too wide."], "caution": "Some of these results are doubtful; see the notes after them.", "structure": {"cell": {"a": 7.795, "b": 5.13, "c": 14.197, "beta": 89.73}, "sites": [["Ca", "4e", 0, 0.0666, 0.25], ["Cu", "4a", 0, 0, 0], ["Se", "8f", 0.1477, 0.4992, 0.098], ["O", "8f", 0.0476, 0.2044, 0.6117], ["O", "8f", 0.0271, 0.2926, 0.4132], ["O", "8f", 0.2037, 0.4285, 0.208]], "relaxed_in": "r²SCAN+U (U = 3 eV on Cu)", "starting_structure": "a calculated one from the Open Quantum Materials Database"}, "values": {"magnetic_order": "antiferromagnetic", "kind_of_order_is_decided_in_this_method": true, "net_moment_μB_per_formula_unit": 0.0, "site_moments_μB": {"Cu": [0.68, -0.68], "O1": [0.06, -0.06], "O2": [0.07, -0.07]}, "list_of_orders": [{"order": "spins opposed in half of the Cu–Cu pairs at 4.67 Å and half at 7.10 Å", "energy_meV_per_magnetic_atom": -3.8}, {"order": "the ground state's order (spins opposed in half of the Cu–Cu pairs at 4.67 Å and all at 7.10 Å)", "energy_meV_per_magnetic_atom": -3.8}, {"order": "spins opposed in half of the Cu–Cu pairs at 4.67 Å and none at 7.10 Å", "energy_meV_per_magnetic_atom": -3.8}, {"order": "spins opposed in all of the Cu–Cu pairs at 4.67 Å and all at 7.10 Å", "energy_meV_per_magnetic_atom": -0.2}, {"order": "parallel spins", "energy_meV_per_magnetic_atom": 0}]}, "ground_state": {"method": "r²SCAN+U", "program": "dft", "energy_above_hull_meV_per_atom": 4}, "notes_on_the_results": {"notes": ["By their coarse meshes of k-points, the list's energies can be several meV off.", "Spins are opposed in half of the Cu–Cu pairs at 4.67 Å and in all at 5.13 Å. The spins form alternating (112) layers, 3.7 Å apart.", "This is the lowest state found from 11 collinear starts. The list's distances and energies, per Cu, are from rougher runs with fewer k-points, on the structure relaxed from parallel spins. With the full k-points, and relaxed only where that promised a gain, this state lies 3.8 meV per Cu below parallel spins. Relaxing this order promised next to no gain, so its structure is the one to which the parallel start relaxed. The list leaves out further states, from −0.2 up.", "The electrons with a U may settle in several states, and this is the lowest that a search found in this cell."]}}